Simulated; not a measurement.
{"formula": "Cr2S3", "space_group": "P2_1/m", "property": "phonon spectrum", "method": {"name": "harmonic phonons by finite displacements in r²SCAN", "program": "The DFT code for the forces and phonopy 4.13 for the interpolation, with our own scripts for the force constants and sums", "known_error": "In our tests of r²SCAN on magnetic insulators, mostly with a U, the highest optical frequency at Γ, without any longitudinal shift, was typically 1% from the measured one and at worst 35% (17 crystals), and the entropy, which lacks the spins' part, up to 22% too low (4)."}, "notes": ["The force constants are from frozen waves at 8 distinct wavevectors, on a superlattice that is at least 6 Å across.", "The LO–TO splitting is from Born charges and ε∞ found by perturbation theory with PBEsol+U, on the crystal as relaxed in PBEsol+U, with a U of 2.8 eV on Cr, so the longitudinal modes and the highest frequency are less sure than the rest.", "The optical frequencies at Γ are without the shift of the longitudinal modes.", "On a superlattice under 10 Å across the displacements may be off by 5% or more, since it has few of the long waves on which they rest.", "The sums over the modes are given whether or not the crystal survives to each temperature, and leave out anharmonicity, thermal expansion and the spins' part.", "An instability between the calculated wavevectors could be missed, as could a weak one to a uniform strain.", "The Debye temperature is that of a Debye spectrum with the same mean frequency, and can lie far from the usual one, which rests on the sound waves.", "The dispersion's lines are in the reciprocal axes of the conventional cell, and run from Γ up to the wave that doubles the primitive cell. A point with * is interpolated, which is least sure for the lowest branches, and can make a real mode imaginary. At ζ = 0 the longitudinal modes have their shift for that direction. On a superlattice under 10 Å across, a low mode with * can be off by half or more, as one was in our test of HfVGe.", "Wavevectors q are in the reciprocal axes of the conventional cell.", "The remaining notes are on the crystal's structure and ground state.", "r²SCAN can choose the wrong magnetic order, or give one to a crystal that really has none."], "caution": "The crystal's structure or ground state is in some doubt; see the notes after the results.", "structure": {"cell": {"a": 6.011, "b": 3.449, "c": 8.68, "beta": 102.9}, "sites": [["Cr", "2e", 0.1369, 0.25, 0.1595], ["Cr", "2e", 0.2728, 0.25, 0.5109], ["S", "2e", 0.5232, 0.25, 0.334], ["S", "2e", 0.7715, 0.25, 0.9963], ["S", "2e", 0.962, 0.25, 0.652]], "relaxed_in": "r²SCAN", "starting_structure": "a calculated one from the Alexandria database"}, "values": {"has_imaginary_modes": false, "highest_frequency_cm-1": 390, "optical_frequencies_at_gamma_cm-1": [110, 130, 132, 153, 159, 165, 178, 189, 231, 250, 251, 264, 286, 294, 312, 317, 318, 319, 320, 326, 327, 339, 347, 350, 352, 373, 383], "highest_longitudinal_frequency_at_gamma_cm-1": 388, "frequencies_at_zone_boundary_cm-1": {"q = (0, 0, 1/2)": [50, 60, 81, 85, 96, 120, 154, 161, 166, 181, 192, 234, 252, 263, 265, 275, 295, 312, 315, 317, 318, 324, 330, 337, 339, 350, 357, 358, 368, 390], "q = (1/2, 0, 1/2)": [63, 66, 105, 107, 119, 126, 140, 144, 159, 174, 187, 224, 258, 264, 270, 290, 293, 312, 314, 314, 318, 322, 326, 335, 337, 341, 352, 357, 368, 382], "q = (1/2, 0, 0)": [75, 78, 107, 109, 114, 126, 138, 146, 164, 166, 167, 241, 255, 264, 277, 278, 293, 312, 316, 316, 318, 319, 329, 330, 334, 350, 353, 355, 368, 386], "q = (1/2, 1/2, 0)": [141, 141, 153, 153, 162, 162, 186, 186, 208, 208, 231, 231, 254, 254, 269, 269, 304, 304, 313, 313, 316, 316, 328, 328, 339, 339, 347, 347, 357, 357], "q = (1/2, 1/2, 1/2)": [141, 141, 155, 155, 163, 163, 174, 174, 213, 213, 228, 228, 258, 258, 270, 270, 306, 306, 312, 312, 321, 321, 324, 324, 342, 342, 345, 345, 355, 355], "q = (0, 1/2, 0)": [143, 143, 153, 153, 162, 162, 184, 184, 213, 213, 221, 221, 264, 264, 281, 281, 304, 304, 306, 306, 319, 319, 324, 324, 332, 332, 341, 341, 354, 354], "q = (0, 1/2, 1/2)": [143, 143, 150, 150, 169, 169, 184, 184, 207, 207, 230, 230, 261, 261, 280, 280, 304, 304, 310, 310, 316, 316, 327, 327, 329, 329, 345, 345, 351, 351]}, "dispersion_cm-1": {"(ζ, 0, 0)": {"ζ = 0": [0, 0, 0, 110, 131, 132, 153, 159, 166, 178, 189, 231, 251, 254, 264, 286, 294, 316, 317, 318, 319, 320, 326, 327, 339, 350, 351, 362, 373, 387], "ζ = 1/4*": [48, 49, 74, 109, 119, 140, 142, 150, 161, 174, 183, 237, 253, 264, 264, 282, 295, 308, 316, 319, 319, 324, 325, 328, 337, 350, 354, 360, 368, 386], "ζ = 1/2": [75, 78, 107, 109, 114, 126, 138, 146, 164, 166, 167, 241, 255, 264, 277, 278, 293, 312, 316, 316, 318, 319, 329, 330, 334, 350, 353, 355, 368, 386]}, "(0, ζ, 0)": {"ζ = 0": [0, 0, 0, 111, 130, 132, 153, 159, 165, 178, 189, 231, 250, 264, 264, 286, 294, 313, 317, 318, 320, 320, 326, 327, 347, 350, 352, 361, 373, 383], "ζ = 1/4*": [79, 97, 137, 141, 149, 152, 154, 179, 196, 206, 212, 228, 244, 254, 275, 275, 300, 309, 311, 313, 319, 323, 330, 331, 335, 338, 347, 350, 364, 367], "ζ = 1/2": [143, 143, 153, 153, 162, 162, 184, 184, 213, 213, 221, 221, 264, 264, 281, 281, 304, 304, 306, 306, 319, 319, 324, 324, 332, 332, 341, 341, 354, 354]}, "(0, 0, ζ)": {"ζ = 0": [0, 0, 0, 110, 130, 132, 153, 159, 170, 178, 189, 231, 251, 257, 264, 286, 294, 313, 317, 319, 320, 326, 327, 327, 339, 350, 351, 358, 373, 386], "ζ = 1/4*": [30, 35, 56, 99, 104, 148, 154, 155, 162, 180, 191, 232, 251, 261, 263, 281, 294, 314, 315, 316, 318, 326, 328, 333, 339, 350, 352, 360, 370, 388], "ζ = 1/2": [50, 60, 81, 85, 96, 120, 154, 161, 166, 181, 192, 234, 252, 263, 265, 275, 295, 312, 315, 317, 318, 324, 330, 337, 339, 350, 357, 358, 368, 390]}}, "density_of_states": {"bin_width_cm-1": 20, "percent_of_modes": [0, 0, 1, 1, 2, 3, 5, 8, 6, 5, 4, 4, 5, 7, 3, 14, 15, 11, 4, 1]}, "mean_frequency_cm-1": 253, "mean_frequency_by_element_cm-1": {"Cr": 226, "S": 271}, "debye_temperature_of_the_mean_frequency_K": 486, "widest_gap_cm-1": 0, "zero_point_energy_meV_per_atom": 47.1, "vibrational_free_energy_meV_per_atom": {"50 K": 47, "100 K": 45, "200 K": 35, "298 K": 15, "600 K": -86, "1000 K": -279}, "vibrational_entropy_J_per_K_mol_atoms": {"50 K": 1.1, "100 K": 5.2, "200 K": 15.3, "298 K": 23.5, "600 K": 39.7, "1000 K": 52.2}, "isochoric_heat_capacity_J_per_K_mol_atoms": {"50 K": 2.8, "100 K": 10.0, "200 K": 18.8, "298 K": 21.8, "600 K": 24.1, "1000 K": 24.6}, "isochoric_specific_heat_at_298_K_J_per_g_K": 0.545, "mean_on_site_force_constant_N_per_m": {"Cr": 182, "S": 151}, "rms_displacement_along_one_axis_at_298_K_Å": {"Cr": 0.075, "S": 0.078}, "rms_displacement_along_one_axis_at_0_K_Å": {"Cr": 0.042, "S": 0.048}, "rms_displacement_by_axis_at_298_K_Å": {"Cr": {"a": 0.079, "b": 0.071, "c": 0.078}, "S": {"a": 0.078, "b": 0.075, "c": 0.081}}}, "measured": ["Measured on Cr2S3 (R-3): highest zone-centre phonon 363.5 cm⁻¹ (powder, Raman)."], "ground_state": {"method": "r²SCAN", "program": "dft", "energy_above_hull_meV_per_atom": 13, "magnetic_order": "antiferromagnetic"}, "notes_on_the_results": {"notes": ["The zone's boundary is listed only where a wave doubles the cell. The softest mode there has 52% of its kinetic energy on Cr and 48% on S, and moves the atoms mostly along a.", "The spectrum has no gap wider than 6 cm⁻¹.", "The forces are those of its calculated antiferromagnetic order at 0 K.", "The remaining notes are on the crystal's structure and ground state.", "The crystal lies 13 meV per atom above another structure of this formula, a measured one (COD 9007441) in space group R-3.", "Against the structure on which the magnetic orders were first compared, the lowest one's relaxation strains the crystal by up to 1.2% and shifts atoms by up to 0.08 Å.", "Without a U, the gap in r²SCAN of a compound with moments on an open d shell can be several times too narrow."]}, "run_times": {"this_property": ["r²SCAN single point, 83 runs (spin-polarised): from 21 s (20 atoms, 72 k-points) to 90 s (40 atoms, 36 k-points) on 16 vCPUs, summing to 66 min.", "PBEsol+U single point (20 atoms, 30 k-points, spin-polarised): 19 s on 4 vCPUs (Intel Xeon).", "PBEsol+U single point, 2 runs (20 atoms, spin-polarised): 11 s (128 k-points) and 11 s (120 k-points) on 16 vCPUs (Intel Xeon).", "PBEsol+U relaxation (20 atoms, 60 k-points, spin-polarised, 5 steps): 16 s on 16 vCPUs (Intel Xeon).", "PBEsol+U single point with band energies, 3 runs (20 atoms, 120 k-points, spin-polarised): from 15 s (bands at 15 k-points) to 37 s (bands at 139 k-points) on 16 vCPUs (Intel Xeon), summing to 73 s.", "PBEsol+U DFPT permittivity and Born charges with their ground state (20 atoms, 72 k-points, further k-points of its own for the field's response, spin-polarised): 5.1 min on 16 vCPUs (Intel Xeon).", "phonopy, phonon spectrum and thermal properties from given force constants (10 atoms): 3 s on 4 vCPUs (Intel Xeon).", "phonopy, phonon density of states from given force constants (10 atoms): 2 s on 4 vCPUs (Intel Xeon).", "phonopy, phonon dispersion from given force constants (10 atoms): 2 s on 4 vCPUs (Intel Xeon).", "Together these used 19 vCPU-hours."]}}